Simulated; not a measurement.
{"formula": "Sc2Ni2Sn3", "space_group": "Cmcm", "property": "electric field gradients and quadrupole couplings", "method": {"name": "r²SCAN", "program": "our DFT code", "known_error": "In our tests on 74 crystals, 83 quadrupole couplings of various elements lay typically 10% from the measured ones, and within 25% four times in five, though small ones can be far off."}, "notes": ["The gradients are for atoms at rest. Vzz is the tensor's principal value of largest size. A coupling is the size of eQVzz/h, for the isotope's tabulated quadrupole moment Q (Stone, IAEA, INDC(NDS)-0833, 2021). A site's number counts its element's sites in the structure's order.", "Spin–orbit coupling is left out, which can move the gradients at and beside Sn. In our tests it moved some heavy elements' by next to nothing, and Bi's in Bi₂Se₃ by over half.", "The gradient at Ni is less sure than the known error says. In our repeats of gradients over 0.3 × 10²¹ V/m² that passed our other checks, our DFT code's and VASP's sizes differed by over a quarter at 17 of 48 sites of Ni and 12 of 44 of Ir, against 4% of all others.", "The remaining notes are on the crystal's structure and ground state.", "r²SCAN puts grey tin, the reference for Sn, about 0.1 eV per atom too far below white tin, the metal (against the real difference in Mehl et al., arXiv:2010.07168). So a metal's formation energy can be about 0.1 eV too high for each Sn atom, as our fit to measured intermetallics also finds, with a wide scatter. That changes its energy above the hull only where elemental Sn is a competing phase."], "caution": "Some of these results are doubtful; see the notes after them.", "structure": {"cell": {"a": 4.206, "b": 18.846, "c": 6.867}, "sites": [["Sc", "4c", 0, 0.0278, 0.25], ["Sc", "4c", 0, 0.8328, 0.25], ["Ni", "8f", 0, 0.2921, 0.548], ["Sn", "4c", 0, 0.2121, 0.25], ["Sn", "8f", 0, 0.4233, 0.0375]], "relaxed_in": "r²SCAN", "starting_structure": "a guess, made by putting other elements into a known structure and scaling its cell"}, "values": {"sites": {"Sc1": {"Vzz_1e21_V_per_m2": 2.15, "asymmetry": 0.35, "Vzz_axis": "along b", "isotope": "45Sc", "quadrupole_coupling_size_MHz": 11.4, "highest_NQR_line_MHz": 2.41}, "Sc2": {"Vzz_1e21_V_per_m2": -1.56, "asymmetry": 0.98, "isotope": "45Sc", "quadrupole_coupling_size_MHz": 8.31, "highest_NQR_line_MHz": 1.6}, "Ni": {"Vzz_1e21_V_per_m2": -1.58, "asymmetry": 0.73, "isotope": "61Ni", "quadrupole_coupling_size_MHz": 6.2, "highest_NQR_line_MHz": 3.37}, "Sn1": {"Vzz_1e21_V_per_m2": 17.4, "asymmetry": 0.67}, "Sn2": {"Vzz_1e21_V_per_m2": -9.73, "asymmetry": 0.51}}}, "ground_state": {"method": "r²SCAN", "program": "our DFT code", "energy_above_hull_meV_per_atom": 84, "magnetic_order": "none"}, "notes_on_the_results": {"notes": ["At Ni, Sn1 and Sn2, a coarser mesh of k-points may change the gradient by up to a quarter, or by 0.04 × 10²¹ V/m² where it is small.", "Where the asymmetry is near 1, Vzz's sign and axis say little.", "The remaining notes are on the crystal's structure and ground state.", "The crystal's relaxation moved far from the starting structure."]}, "run_times": {"this_property": ["Our DFT code, r²SCAN single point with electric field gradients, 2 runs (14 atoms): 16 s (750 k-points) and 29 s (360 k-points) on 16 vCPUs."]}}